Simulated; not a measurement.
{"formula": "NbSn2", "space_group": "Fddd", "property": "electron–phonon coupling and superconductivity", "method": {"name": "Harmonic phonons and their coupling to the electrons by linear response in r²SCAN, without spin–orbit coupling, and then the isotropic Eliashberg equations, with an assumed μ* of 0.13, the conventional value (arXiv:cond-mat/9604124), which we take at the phonons' root mean square energy", "program": "dft", "known_error": "In our tests on 39 superconductors it gave 0.3 to 5.5 times the measured transition temperature, and typically 1.3 times, on 20 its λ was typically 1.5 times the value inferred from experiment, and a few metals that hardly superconduct, or don't, got transitions of up to 12 K."}, "notes": ["The mesh of phonons stands for a supercell 13 Å wide. The electrons' smearing of 0.4 eV, with which the phonons were calculated, can hide a weak charge-density wave.", "Our own script gets the gap at 0 K, which is Δ and not 2Δ, from the isotropic transition by Mitrović's fit, the coherence length from that gap, and the penetration depth from λ and the plasma energy, as means over directions for a crystal without defects."], "caution": "Some of these results are doubtful; see the notes after them.", "structure": {"origin_choice": 2, "cell": {"a": 5.701, "b": 9.873, "c": 19.209}, "sites": [["Nb", "16g", 0.125, 0.125, 0.2523], ["Sn", "16f", 0.125, 0.2932, 0.125], ["Sn", "16g", 0.125, 0.125, 0.5422]], "relaxed_in": "r²SCAN", "starting_structure": "a measured one from the Crystallography Open Database"}, "values": {"electron_phonon_coupling_lambda": 1.37, "lambda_by_the_element_that_moves": {"Nb": 0.14, "Sn": 1.23}, "three_lowest_branches_share_of_lambda_percent": 67, "most_strongly_coupled_share_of_the_zone_that_gives_half_of_lambda_percent": 39, "superconducting_temperature_K": 6.5, "superconducting_temperature_at_other_mu_star_K": {"0.10": 7.4, "0.16": 5.6}, "superconducting_temperature_anisotropic_K": 7.1, "superconducting_temperature_by_mcmillans_formula_K": 6.5, "superconducting_temperature_by_allen_and_dynes_formula_K": 7.2, "superconducting_gap_meV": 1.2, "gap_spread_percent": 88, "london_penetration_depth_nm": 93, "coherence_length_nm": 32, "sommerfeld_coefficient_with_phonon_enhancement_mJ_per_K2_per_mol_of_formula_units": 8.8, "states_of_both_spins_at_fermi_level_per_eV_per_atom": 0.52, "plasma_energy_eV": 3.3, "root_mean_square_fermi_speed_1e6_m_per_s": 0.42, "coupling_weighted_logarithmic_mean_phonon_energy_meV": 5.9, "coupling_weighted_root_mean_square_phonon_energy_meV": 9.9, "lambda_times_mean_square_phonon_energy_meV2": 130, "phonon_energy_below_which_half_of_lambda_lies_meV": 4.7, "highest_phonon_energy_meV": 30}, "measured": ["The measured superconducting critical temperature is 2.68 K (quoted by Marz et al., arXiv:1006.3124, 2010).", "Measured: superconducting temperature 2.6 K.", "Measured: superconducting temperature 2.68 K."], "ground_state": {"method": "r²SCAN", "program": "dft", "energy_above_hull_meV_per_atom": 0, "magnetic_order": "none"}, "notes_on_the_results": {"notes": ["The anisotropic transition temperature is from equations that let the gap vary over the Fermi surface, and follow the density of states away from the Fermi level. At a quarter of that temperature, the middle 90% of the states at the Fermi level have gaps of 0.57 to 1.62 meV, a spread of 88% of their mean.", "With an eighth of the points on the mesh for the Fermi surface, λ comes out within 1%, and the transition within 0.1 K. The full mesh's density of states is within 3% of the converged one. The phonons' own mesh wasn't refined. The phonons were calculated directly at none of the wavevectors that would double the primitive cell, so an instability there could be missed.", "Its λ is over 1.3, and one so large is often overstated. In our test, three compounds with one got about two to four times the λ that measurements give.", "The remaining notes are on the crystal's structure and ground state.", "Only estimates put some other structures of this formula higher, so one may still be lower. They rest on stored DFT results in the DFT code's r²SCAN+rVV10, shifted by a fit to the scale of the DFT code's r²SCAN. Only the shift depends on structures that a learned potential relaxed."]}, "run_times": {"this_property": ["r²SCAN single point (12 atoms, 32 k-points): 6 s on 4 vCPUs (AMD EPYC).", "r²SCAN single point (12 atoms, 324 k-points): 12 s on 16 vCPUs (AMD EPYC).", "r²SCAN relaxation (12 atoms, 189 k-points, 4 steps): 20 s on 16 vCPUs (AMD EPYC).", "r²SCAN DFPT electron–phonon coupling with its ground state, Boltzmann resistivity and Eliashberg equations (12 atoms, 243 k-points, 9-point q-mesh, 4,608-point fine k- and q-mesh): 3.5 h on 60 vCPUs (Intel Xeon).", "Together these used 209 vCPU-hours."]}}